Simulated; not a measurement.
{"formula": "NaVI4", "space_group": "P-1", "property": "magnetic ground state among collinear orders", "method": {"name": "r²SCAN+U+rVV10 (U = 1 eV on V)", "program": "dft", "known_error": "On oxides and halides with a U in our tests, it told rightly whether a magnet has a net moment or is an antiferromagnet in 158 of 184, missed measured ordered moments by 0.3 μB on average, and gave an order to 10 of 11 that really have none. Its competing phases and elements may have used any of our builds. Put on one zero, their energies agreed within 0.13 meV per atom in nine of ten, but about one magnetic run in fifty ended in another state."}, "notes": ["The moments are spins alone, and a site's is that within a sphere whose radius is about 0.4 of its atom's shortest bond.", "A label such as I1 counts that element's sites, in the structure's order.", "The values with spin–orbit coupling rest on a further run, with no atom moved and the spins started along c. All the others leave it out.", "In our tests on five chlorides and bromides, the gap in r²SCAN with a U was up to 1.5 eV too narrow.", "With spin–orbit coupling a gap in r²SCAN+U+rVV10 is usually too narrow, so it needn't be nearer the real one than the gap without.", "With a U, an order of the d orbitals can distort a crystal far more than it really does."], "caution": "Some of these results are doubtful; see the notes after them.", "structure": {"cell": {"a": 4.103, "b": 6.697, "c": 7.598, "alpha": 87.46, "beta": 89.98, "gamma": 89.01}, "sites": [["Na", "1a", 0, 0, 0], ["V", "1f", 0.5, 0, 0.5], ["I", "2i", 0.0007, 0.2358, 0.6395], ["I", "2i", 0.4921, 0.2539, 0.2031]], "relaxed_in": "r²SCAN+U+rVV10 (U = 1 eV on V)", "starting_structure": "a calculated one from the Alexandria database"}, "values": {"magnetic_order": "ferromagnetic", "kind_of_order_is_decided_in_this_method": false, "net_moment_μB_per_formula_unit": 2.0, "magnetisation_T": 0.11, "site_moments_μB": {"V": 2.07, "I1": -0.05, "I2": -0.05}, "with_spin_orbit": {"sizes_of_spin_moments_μB": {"V": 2.08}, "net_spin_moment_μB_per_formula_unit": 2.01}, "without_it_on_the_same_k_points": {"sizes_of_spin_moments_μB": {"V": 2.07}, "net_spin_moment_μB_per_formula_unit": 2.0}, "list_of_orders": [{"order": "parallel spins", "energy_meV_per_magnetic_atom": 0}, {"order": "spins opposed in none of the V–V pairs at 4.10 Å, none at 6.70 Å and all at 7.60 Å", "energy_meV_per_magnetic_atom": 0.2}, {"order": "spins opposed in none of the V–V pairs at 4.10 Å, all at 6.70 Å and none at 7.60 Å", "energy_meV_per_magnetic_atom": 0.6}, {"order": "spins opposed in none of the V–V pairs at 4.10 Å, all at 6.70 Å and all at 7.60 Å", "energy_meV_per_magnetic_atom": 1.5}, {"order": "spins opposed in all of the V–V pairs at 4.10 Å, all at 6.70 Å and none at 7.60 Å", "energy_meV_per_magnetic_atom": 21}]}, "ground_state": {"method": "r²SCAN+U+rVV10", "program": "dft", "energy_above_hull_meV_per_atom": 40}, "notes_on_the_results": {"notes": ["By their coarse meshes of k-points, the list's energies can be several meV off.", "The crystal's relaxation began in space group P2/m with 6 atoms in the primitive cell, and didn't keep that symmetry.", "The magnetic order is undecided, since the lowest states are too close to rank with confidence. One of them has opposed spins and no net moment, and the values are for another.", "This is the lowest state found from 14 collinear starts. The list's distances and energies, per V, are from rougher runs with fewer k-points, on the structure relaxed from parallel spins. With the full k-points, and relaxed only where that promised a gain, the best other state lies 0.1 meV per V higher. In the rougher runs, an opposed order at +1.5 meV per V has a gap in r²SCAN+U+rVV10 that is 0.10 eV wider than parallel spins'. The list leaves out further states, from +9.7 up.", "The electrons with a U may settle in several states, and this is the lowest that a search found in this cell. The orbitals with a U have less symmetry than the starting structure, and the atoms were free to follow."]}}